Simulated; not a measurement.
{"formula": "NaCa2IO6", "space_group": "P2_1/c", "property": "surface energy and band edges", "of": {"face": "(0 1 1)", "termination": "half a plane of Na, with O at 0.75 Å beneath it as cut"}, "method": {"name": "r²SCAN on a slab, with HSE06 for the band edges that are marked so", "program": "dft", "known_error": "In our tests on ten faces, ionisation energies were on average 0.4 eV off in HSE06 and 0.8 in r²SCAN, and up to 1.1 and 1.7 too low (MgO), and seven faces' affinities 0.3 and 0.4 eV off on average, and up to 0.9 and 1.2; the surface energy is untested."}, "notes": ["The band edges are the crystal's own, and leave out the face's states in the gap.", "The cut leaves half of one plane on each side, and a face that ends in a whole plane can have very different values.", "The slab is bare and stoichiometric. A learned potential (PET-OMat) chose its cut and starting positions, from which r²SCAN relaxed it, with its middle held. A reconstruction may have been missed.", "The values leave out spin–orbit coupling.", "The remaining notes are on the crystal's structure and ground state.", "The gap in r²SCAN is typically 20 to 30% too narrow, by our tests."], "structure": {"cell": {"a": 5.517, "b": 5.797, "c": 9.566, "beta": 124.07}, "sites": [["Na", "2a", 0, 0, 0], ["Ca", "4e", 0.2246, 0.0593, 0.7436], ["I", "2d", 0.5, 0, 0.5], ["O", "4e", 0.1769, 0.1749, 0.4543], ["O", "4e", 0.2636, 0.7333, 0.4276], ["O", "4e", 0.3933, 0.0565, 0.2789]], "relaxed_in": "r²SCAN", "starting_structure": "a calculated one from the Materials Project", "slab": {"atoms": 200, "thickness_A": 23.4, "surface_cell": {"a": 11.04, "b": 11.19, "gamma": 61.4}}}, "values": {"surface_energy_J_per_m2": 0.85, "ionisation_energy_eV": 5.27, "electron_affinity_eV": 1.56, "ionisation_energy_hse06_eV": 6.11, "electron_affinity_hse06_eV": 1.22, "gap_at_face_eV": 3.41, "filled_surface_states_above_valence_top_eV": 0.3, "tensile_surface_stress_averaged_over_directions_N_per_m": 0.1, "outer_atoms_move_out_from_slab_middle_A": {"Na": {"least": -0.51, "greatest": -0.16}}}, "ground_state": {"method": "r²SCAN", "program": "dft", "energy_above_hull_meV_per_atom": 0, "magnetic_order": "none"}, "notes_on_the_results": {"notes": ["The cut breaks 11.1 Ca–O (2.36 to 2.66 Å) and 11.1 Na–O (2.27 to 2.36 Å) bonds per nm², besides 3.7 Ca–O (2.99 Å) contacts, for the two new faces together."]}, "run_times": {"this_property": ["The learned potential PET-OMat, first guess at the structure, which DFT may not use (20 atoms): 8 s on 4 vCPUs (Intel Xeon).", "The learned potential PET-OMat, screening and relaxations of candidate slabs, 3 runs (at most 128 atoms): from 95 s (1 face) to 10 min (14 faces) on 16 vCPUs, summing to 14 min.", "r²SCAN relaxation in a fixed cell, 6 runs (cell with vacuum): from 15 s (60 atoms, 9 k-points, 5 steps) to 4.3 min (200 atoms, 4 k-points, 8 steps) on 16 vCPUs, summing to 7.1 min.", "r²SCAN single point, 8 runs (cell with vacuum): from 17 s (60 atoms, 12 k-points) to 3.2 min (200 atoms, 4 k-points) on 16 vCPUs, summing to 7.3 min.", "r²SCAN single point, 5 runs: from 12 s (20 atoms, 60 k-points) to 69 s (40 atoms, 9 k-points, cell with vacuum) on 4 vCPUs (Intel Xeon), summing to 3.0 min.", "r²SCAN single point with band energies, 3 runs (cell with vacuum): from 96 s (60 atoms, 16 k-points, bands at 28 k-points) to 10 min (200 atoms, 4 k-points, bands at 14 k-points) on 16 vCPUs (Intel Xeon), summing to 14 min.", "r²SCAN single point with band energies, 2 runs (20 atoms, bands at 1 k-point): 16 s (24 k-points) and 19 s (36 k-points) on 4 vCPUs (Intel Xeon).", "HSE06 single point with band energies (20 atoms, 24 k-points, bands at 3 k-points): 24 s on 16 vCPUs (Intel Xeon).", "HSE06 single point, 3 runs (cell with vacuum): from 71 s (40 atoms, 9 k-points) to 6.6 min (120 atoms, 4 k-points) on 16 vCPUs (Intel Xeon), summing to 9.0 min.", "Together these used 14 vCPU-hours.", "These runs were for 4 cuts of its faces together."]}}